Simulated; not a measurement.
{"formula": "YAu2Zn3", "space_group": "C2/m", "property": "plasma frequency and Fermi velocity", "method": {"name": "r²SCAN", "program": "The DFT code and BoltzTraP2 26.3.1", "known_error": "In our tests on 28 metals, its plasma frequencies missed the measured ones by 13% in the median and were mostly too high, most of all in the magnets Fe and FeSn, at 1.7 and 2.6 times the measured."}, "notes": ["BoltzTraP2 interpolated the bands from 1990 irreducible k-points. The sums over the Fermi surface are at 300 K, without spin–orbit coupling. The plasma frequency is Drude's, unscreened. All electrons are taken to have one mean free path λ, which isn't calculated. Correlations that make electrons heavier are left out."], "structure": {"cell": {"a": 13.858, "b": 4.176, "c": 8.473, "beta": 117.27}, "sites": [["Y", "4i", 0.1383, 0, 0.0179], ["Au", "4i", 0.2169, 0, 0.732], ["Au", "4i", 0.4532, 0, 0.8146], ["Zn", "4i", 0.0527, 0, 0.3894], ["Zn", "4i", 0.2966, 0, 0.4842], ["Zn", "4i", 0.4081, 0, 0.3107]], "relaxed_in": "r²SCAN", "starting_structure": "a calculated one from the Alexandria database"}, "values": {"plasma_frequency_eV": 4.5, "rms_fermi_velocity_1e5_m_per_s": 6.24, "resistivity_times_mean_free_path_1e-16_ohm_m2": 16.4, "lowest_plasma_frequency_eV": 3.23, "highest_plasma_frequency_eV": 5.99, "resistivity_times_mean_free_path_along_best_axis_1e-16_ohm_m2": 9.39, "resistivity_times_mean_free_path_along_worst_axis_1e-16_ohm_m2": 31.3}, "ground_state": {"method": "r²SCAN", "program": "dft", "energy_above_hull_meV_per_atom": 53, "magnetic_order": "none"}, "notes_on_the_results": {"notes": ["The plasma frequency is 5.99 eV along b, 3.79 at 2° from a and 3.23 at 2° from the normal to the ab plane, with a root mean square of 4.50. On their own k-mesh, these sums have 0.36 states per eV and atom at the Fermi level.", "The resistivity times λ is 9.39 × 10⁻¹⁶ Ω m² along b, 22.4 at 7° from a and 31.3 at 7° from the normal to the ab plane, with a harmonic mean of 16.4.", "The remaining notes are on the crystal's structure and ground state.", "The crystal lies 53 meV per atom above another structure of this formula, one from OQMD in space group P6/mmm."]}, "run_times": {"this_property": ["r²SCAN single point with band energies, 8 runs (12 atoms, 200 k-points): from 18 s (bands at 111 k-points) to 66 s (bands at 995 k-points) on 16 vCPUs (Intel Xeon), summing to 5.2 min.", "BoltzTraP2, band interpolation and Boltzmann transport, 4 runs (12 atoms, 7 bands): from 7 s (700 irreducible k-points) to 20 s (1,990 irreducible k-points) on 4 vCPUs, summing to 45 s.", "Together these used 87 vCPU-minutes."]}}